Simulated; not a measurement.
{"formula": "Rh7Sn", "space_group": "Fm-3m", "property": "Bader charges", "method": {"name": "r²SCAN, with Bader's analysis of the density", "program": "our DFT code", "known_error": "In our tests on over 100 crystals, our DFT code's and VASP's mean charges of an element differed by 0.01 e in the median, and by about 0.3 e at most, in perchlorates, where our DFT code's match a calculation with all the electrons."}, "notes": ["Sites are numbered by element in the order of the structure's list, and are given only where an element's atoms differ by 0.05 e or more.", "A Bader charge is not an oxidation state: in a salt it's usually smaller, and in an alloy it also counts how the atoms share the space.", "Our own script averages the atoms' charges, and gives any maximum of the density on a bond between two like atoms of a non-metal or metalloid to those atoms.", "Electrons between the atoms, as in an electride, count as an atom's unless the density has a maximum there.", "The values leave out spin–orbit coupling."], "structure": {"cell": {"a": 7.72}, "sites": [["Rh", "4a", 0, 0, 0], ["Rh", "24d", 0, 0.25, 0.25], ["Sn", "4b", 0.5, 0.5, 0.5]], "relaxed_in": "r²SCAN", "starting_structure": "a calculated one from the Alexandria database"}, "values": {"mean_charges_e": {"Rh": -0.14, "Sn": 0.95}, "charges_of_unlike_sites_e": {"Rh1": -0.02, "Rh2": -0.16}, "mean_basin_volumes_Å3": {"Rh": 14.5, "Sn": 13.4}}, "ground_state": {"method": "r²SCAN", "program": "our DFT code", "energy_above_hull_meV_per_atom": 8, "magnetic_order": "none"}, "run_times": {"this_property": ["Our DFT code, r²SCAN single point with Bader charges (8 atoms, 9×9×9 k-mesh): 9 s on 4 vCPUs (AMD EPYC)."]}}